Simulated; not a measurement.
{"formula": "Y4Al2O9", "space_group": "P2_1/c", "property": "lattice thermal conductivity", "of": {"temperature_K": 600}, "method": {"name": "the phonons' Boltzmann equation with three-phonon, four-phonon and isotope scattering, and wave-like tunnelling between branches, on forces from r²SCAN", "program": "The DFT code, phono3py 4.13 and FourPhonon 1.3, with our own scripts for the force constants", "known_error": "In our test of r²SCAN near 300 K on 7 crystals with such strongly damped phonons, it was typically a factor of 1.4 from the measured value, and mostly too low."}, "notes": ["The crystal is taken as perfectly ordered, and any mixing of its elements on one kind of site, as in a solid solution, would usually lower the conductivity, and greatly if their masses differ widely.", "The conductivity is a mean over directions, for the perfect lattice as it is at 0 K, whether or not that survives to this temperature.", "The force constants were fitted to the forces in 70 randomly displaced supercells, with Born charges found by perturbation theory with r²SCAN.", "The strongest bonds set the cubic forces' share, which says little of a loosely held atom.", "The carriers' medians are weighted by the heat that each mode carries, and that of the free path needn't be the product of the other two. These medians follow whichever modes still carry the heat, so more scattering can raise them.", "Branches are counted from the lowest at each wavevector.", "The phonons' mesh has 75 wavevectors, and a listed mode's share of the heat is that of all its equivalent wavevectors together. The modes nearest Γ also stand for the longer waves that the mesh misses, so their shares, and those of the lowest frequencies, depend on the mesh. The four-phonon rates are sampled at random, so the lifetime and share of a mode that is scattered mostly that way can be far off.", "Tunnelling between branches is in the conductivity, and is left out of the shares of the heat and of the medians.", "The grains' walls are taken to scatter every phonon. The values by axis within one grain have the bulk crystal's tunnelling.", "An element's sites are numbered in the order in which the structure lists them.", "Wavevectors q are in the reciprocal axes of the conventional cell.", "The remaining notes are on the crystal's structure and ground state.", "The gap in r²SCAN is typically 20 to 30% too narrow, by our tests."], "caution": "Some of these results are doubtful; see the notes after them.", "structure": {"cell": {"a": 7.347, "b": 10.415, "c": 11.135, "beta": 108.35}, "sites": [["Y", "4e", 0.0852, 0.117, 0.4117], ["Y", "4e", 0.2321, 0.6118, 0.7131], ["Y", "4e", 0.2764, 0.0941, 0.8051], ["Y", "4e", 0.4092, 0.6326, 0.0587], ["Al", "4e", 0.0883, 0.6801, 0.3842], ["Al", "4e", 0.4551, 0.1748, 0.1243], ["O", "4e", 0.0258, 0.5244, 0.3293], ["O", "4e", 0.0332, 0.2286, 0.7477], ["O", "4e", 0.1134, 0.7366, 0.5366], ["O", "4e", 0.1891, 0.0033, 0.6064], ["O", "4e", 0.3185, 0.7228, 0.3824], ["O", "4e", 0.3218, 0.2366, 0.9779], ["O", "4e", 0.3334, 0.0002, 0.3911], ["O", "4e", 0.4329, 0.0104, 0.1414], ["O", "4e", 0.4759, 0.2418, 0.7659]], "relaxed_in": "r²SCAN", "starting_structure": "a calculated one from the Materials Project"}, "values": {"conductivity_W_per_m_K": 2.0, "conductivity_by_axis_W_per_m_K": {"a": 2.2, "b": 2.0, "c": 1.8}, "isotopically_pure_conductivity_W_per_m_K": 2.0, "conductivity_in_100_nm_grains_W_per_m_K": 1.7, "conductivity_by_axis_within_one_100_nm_grain_W_per_m_K": {"a": 2.0, "b": 1.7, "c": 1.6}, "frequency_below_which_heat_is_carried_in_100_nm_grains_cm-1": {"50%": 52, "90%": 255}, "percent_of_heat_by_the_lowest_three_branches_in_100_nm_grains": 73, "lattice_thermal_diffusivity_mm2_per_s": 0.72, "isochoric_heat_capacity_MJ_per_m3_K": 2.82, "heat_carriers": {"median_free_path_nm": 21, "median_speed_km_per_s": 3.6, "median_lifetime_ps": 5.2, "percent_of_heat_capacity_that_carries_half_the_heat": 0.23}, "frequency_below_which_heat_is_carried_cm-1": {"50%": 47, "90%": 180}, "percent_of_heat_by_frequency_cm-1": {"0 to 50": 56, "50 to 100": 28, "100 to 150": 4, "150 to 200": 3, "200 to 250": 1, "250 to 300": 1, "300 to 350": 1, "350 to 400": 1, "400 to 450": 1, "over 450": 4}, "percent_of_heat_by_branch": {"1": 33, "2": 31, "3": 15, "4": 3, "5": 1, "6": 1, "7 to 180": 16}, "modes_that_carry_the_most_heat": [{"branch": 1, "at": "q = (0, 0, 1/3)", "equivalent_wavevectors": 2, "frequency_cm-1": 41, "speed_km_per_s": 3.6, "lifetime_ps": 23, "percent_of_heat": 8.3}, {"branch": 3, "at": "q = (0, 1/5, 0)", "equivalent_wavevectors": 2, "frequency_cm-1": 45, "speed_km_per_s": 6.9, "lifetime_ps": 11, "percent_of_heat": 7.2}, {"branch": 2, "at": "q = (0, 1/5, 1/3)", "equivalent_wavevectors": 4, "frequency_cm-1": 48, "speed_km_per_s": 3.6, "lifetime_ps": 9.8, "percent_of_heat": 5.4}, {"branch": 2, "at": "q = (0, 1/5, 0)", "equivalent_wavevectors": 2, "frequency_cm-1": 27, "speed_km_per_s": 4.2, "lifetime_ps": 20, "percent_of_heat": 5.0}, {"branch": 1, "at": "q = (1/5, 0, 0)", "equivalent_wavevectors": 2, "frequency_cm-1": 36, "speed_km_per_s": 3.7, "lifetime_ps": 15, "percent_of_heat": 4.9}, {"branch": 2, "at": "q = (1/5, 1/5, 0)", "equivalent_wavevectors": 4, "frequency_cm-1": 47, "speed_km_per_s": 3.7, "lifetime_ps": 9.0, "percent_of_heat": 4.8}, {"branch": 1, "at": "q = (1/5, 1/5, 0)", "equivalent_wavevectors": 4, "frequency_cm-1": 44, "speed_km_per_s": 3.6, "lifetime_ps": 9.1, "percent_of_heat": 4.6}, {"branch": 3, "at": "q = (1/5, 0, 0)", "equivalent_wavevectors": 2, "frequency_cm-1": 68, "speed_km_per_s": 6.5, "lifetime_ps": 3.3, "percent_of_heat": 3.4}], "heat_capacity_weighted_anharmonic_linewidth_percent_of_frequency": 6.0, "cubic_forces_at_classical_thermal_displacements_percent_of_harmonic": 20, "four_phonon_percent_of_heat_carrying_phonons_scattering": 17, "tunnelling_percent_of_conductivity": 45}, "ground_state": {"method": "r²SCAN", "program": "dft", "energy_above_hull_meV_per_atom": 22, "magnetic_order": "none"}, "notes_on_the_results": {"notes": ["The conductivity would be 14% higher without four-phonon scattering, and unchanged in the relaxation-time approximation.", "Our own correction for the longest sound waves, which phono3py's mesh samples poorly, gives 13% of the conductivity.", "Tunnelling isn't calculated again for the mean values without four-phonon scattering, with one isotope of each element and in grains, but is held at 0.91 W/(m K).", "By the fitted force constants, the lowest optical mode at Γ is 88 cm⁻¹, with 70% of its kinetic energy on Y (29% on Y3 and 21% on Y1) and 27% on O (12% on O1); and the lowest mode of the waves that double the cell, at q = (0, 0, 1/2), is 58 cm⁻¹, moving the atoms mostly along a, with 70% of its kinetic energy on Y (19% on Y3 and 17% on Y1) and 22% on O.", "At 600 K its phonons are strongly damped. Heat then also shifts their frequencies, which is left out, and can change the value by a third or more.", "A separate calculation of its harmonic spectrum, by frozen waves, found no imaginary mode at its own wavevectors."]}, "run_times": {"this_property": ["Drawing of randomly displaced supercells: 10 s on 4 vCPUs (AMD EPYC).", "r²SCAN single point, 74 runs: from 20 s (180 atoms, 2 k-points) to 2.4 min (300 atoms, 4 k-points) on 16 vCPUs (AMD EPYC), summing to 60 min.", "r²SCAN DFPT permittivity and Born charges with their ground state (60 atoms, 12 k-points, further k-points of its own for the field's response): 59 s on 16 vCPUs (AMD EPYC).", "phono3py and FourPhonon, phonon Boltzmann transport with three-phonon scattering and randomly sampled four-phonon processes, after a fit of force constants to given forces (60 atoms, 75 three-phonon q-points): 27 min on 32 vCPUs (AMD EPYC).", "Together these used 30 vCPU-hours."]}}